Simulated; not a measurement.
{"formula": "Nb2W3Mo6", "space_group": "C2/m", "property": "Bader charges", "method": {"name": "r²SCAN, with Bader's analysis of the density", "program": "our DFT code", "known_error": "In our tests on over 100 crystals, our DFT code's and VASP's mean charges of an element differed by 0.01 e in the median, and by about 0.3 e at most, in perchlorates, where our DFT code's match a calculation with all the electrons."}, "notes": ["Sites are numbered by element in the order of the structure's list, and are given only where an element's atoms differ by 0.05 e or more.", "A Bader charge is not an oxidation state: in a salt it's usually smaller, and in an alloy it also counts how the atoms share the space.", "Our own script averages the atoms' charges, and gives any maximum of the density on a bond between two like atoms of a non-metal or metalloid to those atoms.", "Electrons between the atoms, as in an electride, count as an atom's unless the density has a maximum there.", "The values leave out spin–orbit coupling."], "structure": {"cell": {"a": 28.601, "b": 4.496, "c": 2.756, "beta": 93.67}, "sites": [["Nb", "4i", 0.4529, 0, 0.6366], ["W", "2a", 0, 0, 0], ["W", "4i", 0.1829, 0, 0.4552], ["Mo", "4i", 0.093, 0, 0.7284], ["Mo", "4i", 0.2726, 0, 0.1806], ["Mo", "4i", 0.3619, 0, 0.9151]], "relaxed_in": "r²SCAN", "starting_structure": "a calculated one from the Alexandria database"}, "values": {"mean_charges_e": {"Nb": 0.54, "W": -0.32, "Mo": -0.02}, "charges_of_unlike_sites_e": {"W1": -0.6, "W2": -0.18, "Mo1": -0.12, "Mo2": 0.09, "Mo3": -0.03}, "mean_basin_volumes_Å3": {"Nb": 14.7, "W": 17.6, "Mo": 15.8}}, "ground_state": {"method": "r²SCAN", "program": "our DFT code", "energy_above_hull_meV_per_atom": 42, "magnetic_order": "none"}, "run_times": {"this_property": ["Our DFT code, r²SCAN single point with Bader charges (11 atoms, 504 k-points): 28 s on 16 vCPUs (AMD EPYC)."]}}